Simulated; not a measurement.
{"formula": "VSiTe", "space_group": "P4/nmm", "property": "magnetic ground state among collinear orders", "method": {"name": "r²SCAN+rVV10", "program": "dft", "known_error": "On metals of V to Ni other than oxides and halides in our tests, it told rightly whether a magnet has a net moment or is an antiferromagnet in 82 of 96, made strong magnets' net moments 14% too large on average, and gave moments to 13 of 22 that have no magnetic order. Its competing phases and elements may have used any of our builds. Put on one zero, their energies agreed within 0.13 meV per atom in nine of ten, but about one magnetic run in fifty ended in another state."}, "notes": ["The moments are spins alone, and a site's is that within a sphere whose radius is about 0.4 of its atom's shortest bond.", "The values with spin–orbit coupling rest on a further run, with no atom moved and the spins started along c. All the others leave it out.", "Plain r²SCAN's moments in the antiferromagnetic metals that we tested were about right where the measured ones are large, but 1 to 2 μB too high where those are about 2 μB or less. Plain r²SCAN also gives moments, small or large, to many metals that have no magnetic order."], "caution": "Some of these results are doubtful; see the notes after them.", "values": {"magnetic_order": "antiferromagnetic", "kind_of_order_is_decided_in_this_method": true, "net_moment_μB_per_formula_unit": 0.0, "site_moments_μB": {"V": [0.97, -0.97]}, "with_spin_orbit": {"sizes_of_spin_moments_μB": {"V": {"from": 0.78, "to": 1.11}}, "net_spin_moment_μB_per_formula_unit": 0.17}, "without_it_on_the_same_k_points": {"sizes_of_spin_moments_μB": {"V": {"from": 0.76, "to": 1.11}}, "net_spin_moment_μB_per_formula_unit": 0.18}, "list_of_orders": [{"order": "the ground state's order (spins opposed in all of the V–V pairs at 3.44 Å and half at 6.44 Å)", "energy_meV_per_magnetic_atom": -4.7}, {"order": "spins opposed in half of the V–V pairs at 3.44 Å and half at 6.44 Å (0.2 μB on V)", "energy_meV_per_magnetic_atom": -1.1}, {"order": "parallel spins (0.1 μB on V)", "energy_meV_per_magnetic_atom": 0}, {"order": "no moments", "energy_meV_per_magnetic_atom": 0.6}]}, "structure": {"origin_choice": 2, "cell": {"a": 3.442, "c": 9.741}, "sites": [["V", "2c", 0.25, 0.25, 0.1914], ["Si", "2a", 0.75, 0.25, 0], ["Te", "2c", 0.25, 0.25, 0.6684]], "relaxed_in": "r²SCAN+rVV10", "starting_structure": "a calculated one from the Alexandria database"}, "ground_state": {"method": "r²SCAN+rVV10", "program": "dft", "energy_above_hull_meV_per_atom": 150}, "notes_on_the_results": {"notes": ["By their coarse meshes of k-points, the list's energies can be several meV off.", "Spins are opposed in all of the V–V pairs at 3.44 Å and in half at 4.45 Å. The spins form alternating (110) layers, 2.4 Å apart. DFT often gives a metal weak moments that the real one lacks, so this one's may not be real.", "This is the lowest state found from seven collinear starts. The list's distances and energies, per V, are from rougher runs with fewer k-points, on the structure relaxed from parallel spins. With the two compared states relaxed and with the full k-points, this state lies 6.5 meV per V below parallel spins. The list leaves out further states, from +1.2 up."]}}